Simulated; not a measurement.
{"formula": "Co2TiAl", "space_group": "Fm-3m", "property": "a structure, formation energy and energy above competing phases from up to four learned potentials", "method": {"name": "a look by learned potentials, starting from the crystal as relaxed in r²SCAN", "program": "UPET 0.3.1; MACE 0.3.16; ASE 3.30", "run_in": "the learned potential PET-OMATPES", "as_run": ["Learned potentials relaxed the crystal again, with its symmetry kept, so the structure and all values here come from their relaxations and not from DFT's. They give no moments and no gap. This is PET-OMATPES's structure."], "in_general": "Up to four learned potentials, and not DFT, relax the crystal, its elements and its likeliest competing phases: PET-MAD 1.6 and PET-OMATPES, which learned r²SCAN, and PET-OMat and MACE-MPA-0, which learned PBE. The first that suits it gives the values. None has dispersion or tells magnetic orders apart. For nine in ten dense, nonmagnetic crystals, volume was within 1% of r²SCAN's, and energy above competing phases within 25 meV per atom. ASE relaxes each structure, and our own scripts compare their energies. A gas is taken as a solid, with a fixed correction to r²SCAN's gas in the potentials that learned that functional.", "caveats": ["In our tests against r²SCAN, PET-OMATPES's formation energies were typically 0.1 eV too low for each Co (with a scatter of 0.1)."]}, "notes": ["potential | learned from | space group | volume (Å³ per atom) | formation energy (eV per atom) | height above the lowest mixture (meV per atom)", "In our tests against r²SCAN, PET-OMATPES's formation energies were typically 0.1 eV too low for each Co (with a scatter of 0.1).", "Fixed settings of the potentials' relaxations of a crystal and its competing phases, unless a run says otherwise: BFGS moves the atoms and the cell together, in steps of up to 0.15 Å, until the forces are under 0.003 eV/Å or ten energies in a row lie within 0.04 meV per atom. It stops after 300 steps, or fewer in a cell of over 20 atoms, and has then settled only if its energy moved by under 2 meV per atom in the last fifth of those steps."], "caution": "Some of these results are doubtful; see the notes after them.", "structure": {"cell": {"a": 5.82}, "sites": [["Co", "8c", 0.25, 0.25, 0.25], ["Ti", "4a", 0, 0, 0], ["Al", "4b", 0.5, 0.5, 0.5]], "relaxed_in": "r²SCAN", "starting_structure": "a calculated one from the Materials Project"}, "values": {"volume_in_a_learned_potential_at_its_own_relaxed_structure_in_Å³_per_atom": 12.21, "formation_energy_in_a_learned_potential_at_its_own_relaxed_structures_in_eV_per_atom": -0.622, "energy_above_competing_phases_in_a_learned_potential_at_its_own_relaxed_structures_in_meV_per_atom": -78}, "notes_on_the_results": {"notes": ["Learned potentials relaxed the crystal again, with its symmetry kept, so the structure and all values here come from their relaxations and not from DFT's. They give no moments and no gap. This is PET-OMATPES's structure.", "Relaxed Co₂TiAl: space group Fm-3m, 4 atoms in the primitive cell, 12.21 Å³ per atom, 6.55 g/cm³", "{\"group\": \"Fm-3m\", \"cell\": {\"a\": 5.803}, \"sites\": [[\"Co\", \"8c\", 0.25, 0.25, 0.25], [\"Ti\", \"4a\", 0, 0, 0], [\"Al\", \"4b\", 0.5, 0.5, 0.5]]}", "Neighbours: Co has 4 Ti at 2.51 Å, 4 Al at 2.51 Å and 6 Co at 2.90 Å. Ti has 8 Co at 2.51 Å and 6 Al at 2.90 Å. Al has 8 Co at 2.51 Å and 6 Ti at 2.90 Å.", "PET-OMATPES | r²SCAN | Fm-3m | 12.21 | −0.622 | −78", "PET-OMat | PBE | Fm-3m | 12.30 | −0.624 | −73", "MACE-MPA-0 | PBE | Fm-3m | 12.38 | −0.624 | −72", "Each potential's energies are on its own scale. It relaxed the elements too, and the listed phases that were likeliest to compete: 5 compounds of other formulas. In PET-OMATPES the energy above these competing phases is −78 meV per atom, which is the height above the mixture.", "PET-MAD is left out, since it learned from calculations without spin. Given the above, the following numbers count as no result, and can be far off. PET-MAD gave a volume of 11.99 Å³ per atom, a formation energy of −0.787 eV per atom and a height of −84 meV per atom above the lowest mixture.", "In each potential, the lowest mixture is 50% Ti₃Co₄Al (from Alexandria, space group P4/mmm) and 50% TiCo₄Al₃ (from Alexandria, space group I4/mmm), by atoms.", "Relaxing the crystal took 2 steps in PET-OMATPES (from PET-OMat's result), 2 steps in PET-OMat and 2 steps in MACE-MPA-0."]}, "run_times": {"this_calculation": ["The learned potentials MACE-MPA-0, PET-MAD, PET-OMat and PET-OMATPES, relaxation in each, 11 runs: from 15 s to 41 s (both of those: 2 atoms) on 4 vCPUs, summing to 4.5 min."]}}